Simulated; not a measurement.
{"formula": "CuInSnSe4", "space_group": "I-4", "property": "surface energy and band edges", "of": {"face": "(1 0 1)", "terminations": ["half a plane of Se, with Cu at 0.63 Å beneath it as cut", "half a plane of Se, with Se at 1.13 Å and In at 1.92 Å beneath it as cut"]}, "method": {"name": "r²SCAN+rVV10 on a slab, with HSE06 for the band edges that are marked so", "program": "dft", "known_error": "We haven't tested such a face's values against measurement."}, "notes": ["The surface stress is rough: in our test on one face of a metal, it went from 0.8 to 1.9 N/m with the mesh and the thickness.", "The cut leaves half of one plane on each side, and a face that ends in a whole plane can have very different values.", "The cut breaks 4.1 Cu–Se (2.41 Å), 1.4 In–Se (2.60 Å) and 1.4 Sn–Se (2.56 Å) bonds per nm², for the two new faces together.", "The slab's two sides differ, so its energy and stress are their means, and any pair of numbers is in the order of the terminations.", "The slab is bare and stoichiometric. A learned potential (PET-OMat) chose its cut and starting positions, from which r²SCAN+rVV10 relaxed it, with its middle held. A reconstruction may have been missed.", "The values leave out spin–orbit coupling.", "The remaining notes are on the crystal's structure and ground state.", "r²SCAN+rVV10 puts Cu's and Ag's filled d levels too high, so such a compound's gap is typically 0.6 to 1.1 eV too narrow, and can close."], "caution": "Some of these results are doubtful; see the notes after them.", "values": {"mean_surface_energy_J_per_m2": 0.65, "ionisation_energy_eV": null, "electron_affinity_eV": null, "mean_tensile_surface_stress_averaged_over_directions_N_per_m": 0.3, "outer_atoms_move_out_from_slab_middle_A": [{"Se": 0.08}, {"Se": -0.14}]}, "structure": {"cell": {"a": 5.715, "c": 11.284}, "sites": [["Cu", "2a", 0, 0, 0], ["In", "2b", 0, 0, 0.5], ["Sn", "2c", 0, 0.5, 0.25], ["Se", "8g", 0.2154, 0.2548, 0.8693]], "relaxed_in": "r²SCAN+rVV10", "starting_structure": "a calculated one from the Materials Project", "slab": {"atoms": 56, "thickness_A": 20.4, "surface_cell": {"a": 5.72, "b": 12.65, "gamma": 90.0}}}, "ground_state": {"method": "r²SCAN+rVV10", "program": "dft", "energy_above_hull_meV_per_atom": 14, "magnetic_order": "none"}, "notes_on_the_results": {"notes": ["Once relaxed, the slab seems to have an electric field inside, which tilts its levels from one face to the other. So its levels are unreliable, and aren't given as values.", "Relaxing moves Cu atoms by up to 1.1 Å, so the values are of a face that has rearranged, and may no longer end as it was cut.", "The slab has no gap, because its faces have states of their own or charge passes between them. Moments or a larger reconstruction could open a gap and lower the energy.", "Another cut of this face, which the learned potential puts about as low or lower, wasn't calculated to the end or failed a check."]}, "run_times": {"this_property": ["The learned potential PET-OMat, first guess at the structure, which DFT may not use (7 atoms): 8 s on 4 vCPUs (Intel Xeon).", "The learned potential PET-OMat, screening and relaxations of candidate slabs, 3 runs (at most 128 atoms): from 51 s (1 face) to 4.5 min (14 faces) on 16 vCPUs, summing to 6.5 min.", "r²SCAN+rVV10 relaxation in a fixed cell (28 atoms, 8 k-points, cell with vacuum, 6 steps): 2.4 min on 4 vCPUs (Intel Xeon 6975P-C).", "r²SCAN+rVV10 single point, 3 runs: from 16 s (7 atoms, 180 k-points) to 2.9 min (7 atoms, 1,040 k-points) on 4 vCPUs (Intel Xeon), summing to 4.8 min.", "r²SCAN+rVV10 single point (14 atoms, 650 k-points): 7 s on one H100 GPU.", "r²SCAN+rVV10 single point (14 atoms, 90 k-points): 14 s on 16 vCPUs (AMD EPYC).", "r²SCAN+rVV10 relaxation in a fixed cell, 8 runs (cell with vacuum): from 63 s (42 atoms, 8 k-points, 5 steps) to 9.2 min (56 atoms, 21 k-points, 7 steps) on 16 vCPUs (Intel Xeon), summing to 27 min.", "r²SCAN+rVV10 single point, 22 runs: from 17 s (28 atoms, 6 k-points, cell with vacuum) to 8.8 min (56 atoms, 50 k-points, cell with vacuum) on 16 vCPUs (Intel Xeon), summing to 51 min.", "r²SCAN+rVV10 single point, 2 runs: 51 s (7 atoms, 175 k-points) and 1.9 min (14 atoms, 105 k-points) on 4 vCPUs (Intel Xeon).", "r²SCAN+rVV10 single point with band energies, 3 runs (cell with vacuum): from 2.3 min (42 atoms, 15 k-points, bands at 18 k-points) to 4.6 min (56 atoms, 15 k-points, bands at 22 k-points) on 16 vCPUs (Intel Xeon), summing to 9.9 min.", "r²SCAN+rVV10 single point with band energies, 2 runs (7 atoms, bands at 1 k-point): 12 s (75 k-points) and 16 s (5×5×5 k-mesh) on 4 vCPUs (Intel Xeon).", "HSE06 single point with band energies (7 atoms, 75 k-points, bands at 1 k-point): 25 s on 16 vCPUs (Intel Xeon).", "HSE06 single point, 4 runs (cell with vacuum): from 71 s (28 atoms, 6 k-points) to 18 min (42 atoms, 8 k-points) on 16 vCPUs, summing to 26 min.", "Together these used 33 vCPU-hours and 7 s of an H100.", "These runs were for 5 cuts of its faces together."]}}